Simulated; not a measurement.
{"formula": "Na4PbS4", "space_group": "P-42_1c", "property": "band gap", "method": {"name": "HSE06, without phonons or spin–orbit coupling, but for the values that name the coupling", "program": "dft", "known_error": "In our tests on 150 semiconductors to which it gave 1 to 4 eV, HSE06 missed the measured gap by 0.3 eV on average, and was up to about 1 eV too narrow in ionic ones."}, "notes": ["The change that spin–orbit coupling makes to the gap is from HSE06 made self-consistent with it."], "structure": {"cell": {"a": 7.882, "c": 7.016}, "sites": [["Na", "8e", 0.0927, 0.3045, 0.4703], ["Pb", "2a", 0, 0, 0], ["S", "8e", 0.0992, 0.7523, 0.8059]], "relaxed_in": "r²SCAN", "starting_structure": "a calculated one from the Open Quantum Materials Database"}, "values": {"band_gap_eV": 2.4, "gap_type": "direct", "valence_top_at": "Γ", "conduction_bottom_at": "Γ", "least_direct_gap_eV": 2.4, "band_gap_with_spin_orbit_eV": 2.41, "least_direct_gap_with_spin_orbit_eV": 2.41}, "ground_state": {"method": "r²SCAN", "program": "dft", "energy_above_hull_meV_per_atom": 9, "band_gap_eV": 1.77, "band_gap_with_spin_orbit_eV": 1.79, "magnetic_order": "none"}, "run_times": {"this_property": ["HSE06 single point with band energies (18 atoms, 36 k-points, bands at 4 k-points): 28 s on 16 vCPUs (Intel Xeon).", "HSE06 single point (18 atoms, 3×3×3 k-mesh): 21 s on 16 vCPUs (Intel Xeon).", "HSE06+SOC single point (18 atoms, 3×3×3 k-mesh): 2.5 min on 16 vCPUs (Intel Xeon).", "Together these used 53 vCPU-minutes."]}}